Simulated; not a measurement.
{"formula": "CaZrSi2O7", "space_group": "C2", "property": "vacancy", "of": {"defect": "Zr vacancy", "charge": 0}, "method": {"name": "r²SCAN supercell, relaxed in a fixed cell", "program": "dft", "known_error": "In 25 pure metals the vacancy's energy was 0.3 eV from the measured one on average and up to 1.1 eV off, and five vacancies other than O's in compounds with a gap were 0.2 to 1.1 eV too low; no alloy or metallic compound was checked, and of magnetic compounds only two oxides, whose O vacancies were 0.3 and 0.9 eV too high."}, "notes": ["Only the neutral defect was calculated, though in a crystal with a gap a charged one may cost less.", "The remaining notes are on the crystal's structure and ground state.", "The gap in r²SCAN is typically 20 to 30% too narrow, by our tests."], "caution": "Some of these results are doubtful; see the notes after them.", "values": {"formation_energy_with_its_atom_put_in_its_element_eV": null, "element_as": null, "change_of_net_moment_muB": null}, "structure": {"cell": {"a": 6.855, "b": 8.675, "c": 4.69, "beta": 101.52}, "sites": [["Ca", "2a", 0, 0, 0], ["Zr", "2a", 0, 0.6084, 0], ["Si", "4c", 0.2132, 0.2858, 0.4186], ["O", "2b", 0, 0.2338, 0.5], ["O", "4c", 0.1247, 0.7929, 0.2802], ["O", "4c", 0.1909, 0.4469, 0.2366], ["O", "4c", 0.235, 0.6464, 0.7872]], "relaxed_in": "r²SCAN", "starting_structure": "a measured one from the Crystallography Open Database"}, "ground_state": {"method": "r²SCAN", "program": "dft", "energy_above_hull_meV_per_atom": 9, "magnetic_order": "none"}, "notes_on_the_results": {"notes": ["Those differ slightly, which adds to the error of any difference between the runs, and can by itself fail a check.", "Its energy isn't settled. Of the 46 atoms over 5.0 Å away, it moves 2 by more than the 0.5 Å that is allowed. The largest such move is O's 0.96 Å, so the supercell may be too small for it, or the crystal unstable. With the atom put back, the supercell doesn't return to the crystal's state, but stays 2.51 eV above it. In a supercell of 88 atoms that repeats every 10.5 Å, the calculation gave 17.41 eV for the vacancy, against ω-Zr (space group P6/mmm, lower in r²SCAN than its usual form). Relaxed again without the vacancy, the supercell stays 2.51 eV above the undistorted crystal, so the vacancy is set against the undistorted one, with only 0.05 eV taken off for that. A lone vacancy's energy in this crystal may be very different, so nothing here counts as a value. A learned potential (PET-OMat) gave DFT its first guess. Nine further starting structures for DFT had a new bond or two between the vacancy's anions, or one anion moved into the empty site. One of the second kind gave the lowest form."]}, "run_times": {"this_property": ["The learned potential PET-OMat, relaxations of a supercell with a vacancy (87 atoms, 1 defect position): 1.9 min on 16 vCPUs (Intel Xeon).", "r²SCAN relaxation in a fixed cell, 17 runs (9 k-points): from 31 s (87 atoms, 11 steps) to 5.3 min (87 atoms, spin-polarised, 13 steps) on 16 vCPUs, summing to 28 min.", "r²SCAN single point, 28 runs: from 16 s (87 atoms, 9 k-points) to 1.9 min (87 atoms, 9 k-points, spin-polarised) on 16 vCPUs, summing to 22 min.", "r²SCAN single point, 2 runs (11 atoms): 11 s (128 k-points) and 14 s (72 k-points) on 4 vCPUs (Intel Xeon).", "r²SCAN single point, 5 runs (87 atoms, 9 k-points, spin-polarised): 1.9 to 3.2 min each on 16 vCPUs (AMD EPYC), summing to 11 min.", "Together these used 17 vCPU-hours.", "Its runs, timed or not, include those on the perfect crystal, but not any shared ones behind its element's energy."]}}